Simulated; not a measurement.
{"formula": "Hf5Sb3", "space_group": "Pnma", "property": "electric field gradients and quadrupole couplings", "method": {"name": "r²SCAN", "program": "dft", "known_error": "In our tests on 74 crystals, 83 quadrupole couplings of various elements lay typically 10% from the measured ones, and within 25% four times in five, though small ones can be far off."}, "notes": ["The gradients are for atoms at rest. Vzz is the tensor's principal value of largest size. A coupling is the size of eQVzz/h, for the isotope's tabulated quadrupole moment Q (Stone, IAEA, INDC(NDS)-0833, 2021). A site's number counts its element's sites in the structure's order.", "Spin–orbit coupling is left out, which can move the gradients at and beside Hf and Sb. In our tests it moved some heavy elements' by next to nothing, and Bi's in Bi₂Se₃ by over half.", "The remaining notes are on the crystal's structure and ground state.", "A real form can lie above another if it is made at high pressure or temperature. DFT can also misrank two forms, as r²SCAN puts rutile above anatase, and hcp Co above bcc."], "caution": "Some of these results are doubtful; see the notes after them.", "values": {"sites": {"Hf1": {"Vzz_1e21_V_per_m2": -17.2, "asymmetry": 0.57, "isotope": "177Hf", "quadrupole_coupling_size_MHz": 1399, "highest_NQR_line_MHz": 290}, "Hf2": {"Vzz_1e21_V_per_m2": -16.1, "asymmetry": 0.74, "isotope": "177Hf", "quadrupole_coupling_size_MHz": 1314, "highest_NQR_line_MHz": 265}, "Hf3": {"Vzz_1e21_V_per_m2": -21.1, "asymmetry": 0.47, "isotope": "177Hf", "quadrupole_coupling_size_MHz": 1723, "highest_NQR_line_MHz": 361}, "Hf4": {"Vzz_1e21_V_per_m2": 12.3, "asymmetry": 0.86, "isotope": "177Hf", "quadrupole_coupling_size_MHz": 1004, "highest_NQR_line_MHz": 198}, "Sb1": {"Vzz_1e21_V_per_m2": 7.24, "asymmetry": 0.13, "Vzz_axis": "at 85° to its shortest bond (to Hf)", "isotope": "121Sb", "quadrupole_coupling_size_MHz": 95.1, "highest_NQR_line_MHz": 28.4}, "Sb2": {"Vzz_1e21_V_per_m2": 6.47, "asymmetry": 0.72, "Vzz_axis": "towards a neighbouring Hf", "isotope": "121Sb", "quadrupole_coupling_size_MHz": 85.0, "highest_NQR_line_MHz": 23.6}}}, "structure": {"cell": {"a": 7.416, "b": 8.773, "c": 10.772}, "sites": [["Hf", "4c", 0.028, 0.25, 0.0113], ["Hf", "4c", 0.1956, 0.25, 0.2765], ["Hf", "4c", 0.363, 0.25, 0.7853], ["Hf", "8d", 0.1977, 0.0569, 0.5621], ["Sb", "4c", 0.4197, 0.25, 0.045], ["Sb", "8d", 0.0754, 0.0087, 0.826]], "relaxed_in": "r²SCAN", "starting_structure": "a calculated one from the Materials Project"}, "ground_state": {"method": "r²SCAN", "program": "dft", "energy_above_hull_meV_per_atom": 20, "magnetic_order": "none"}, "notes_on_the_results": {"notes": ["By Löwdin's projections, Sb1's p orbital along the axis of Vzz holds 1.20 electrons, and the two across it 1.25 each on average; Sb2's p orbital along the axis of Vzz holds 1.20 electrons, and the two across it 1.23 each on average. These counts move charge from anions to cations, so they compare only between sites with like neighbours, and to about 0.03 electron. In our tests an imbalance of under 0.2 electron followed the gradient poorly.", "At Hf1, Hf2, Hf3 and Hf4, a coarser mesh of k-points may change the gradient by up to a quarter, or by 0.04 × 10²¹ V/m² where it is small.", "Where the asymmetry is near 1, Vzz's sign and axis say little.", "The remaining notes are on the crystal's structure and ground state.", "The crystal lies 20 meV per atom above another structure of this formula, one built by analogy with a form of Hf₅Si₂Sb, in space group I4/mcm."]}, "run_times": {"this_property": ["r²SCAN single point with electric field gradients, 2 runs (32 atoms): 40 s (72 k-points) and 89 s (144 k-points) on 16 vCPUs.", "r²SCAN single point (32 atoms, 144 k-points): 81 s on 16 vCPUs (AMD EPYC).", "Together these used 56 vCPU-minutes."]}}